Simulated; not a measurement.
{"formula": "MgPt2Sn2", "space_group": "Pmmn", "property": "Bader charges", "method": {"name": "r²SCAN, with Bader's analysis of the density", "program": "our DFT code", "known_error": "In our tests on over 100 crystals, our DFT code's and VASP's mean charges of an element differed by 0.01 e in the median, and by about 0.3 e at most, in perchlorates, where our DFT code's match a calculation with all the electrons."}, "notes": ["Sites are numbered by element in the order of the structure's list, and are given only where an element's atoms differ by 0.05 e or more.", "A Bader charge is not an oxidation state: in a salt it's usually smaller, and in an alloy it also counts how the atoms share the space.", "Our own script averages the atoms' charges, and gives any maximum of the density on a bond between two like atoms of a non-metal or metalloid to those atoms.", "Electrons between the atoms, as in an electride, count as an atom's unless the density has a maximum there.", "The values leave out spin–orbit coupling."], "values": {"mean_charges_e": {"Mg": 1.63, "Pt": -1.45, "Sn": 0.64}, "charges_of_unlike_sites_e": {"Pt1": -1.55, "Pt2": -1.36, "Sn1": 0.61, "Sn2": 0.67}, "mean_basin_volumes_Å3": {"Mg": 5.8, "Pt": 25.9, "Sn": 20.5}}, "structure": {"origin_choice": 2, "cell": {"a": 4.472, "b": 4.603, "c": 9.591}, "sites": [["Mg", "2a", 0.25, 0.25, 0.1725], ["Pt", "2b", 0.25, 0.75, 0.3363], ["Pt", "2b", 0.25, 0.75, 0.9903], ["Sn", "2a", 0.25, 0.25, 0.492], ["Sn", "2a", 0.25, 0.25, 0.831]], "relaxed_in": "r²SCAN", "starting_structure": "a calculated one from the Alexandria database"}, "ground_state": {"method": "r²SCAN", "program": "our DFT code", "energy_above_hull_meV_per_atom": 52, "magnetic_order": "none"}, "run_times": {"this_property": ["Our DFT code, r²SCAN single point with Bader charges (10 atoms, 448 k-points): 48 s on 4 vCPUs (AMD EPYC)."]}}